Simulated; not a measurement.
{"material": "amorphous Si₅₂Al₃₄La₁₄ oxynitride with 10% N", "family": "silicate glasses and oxynitrides", "design": {"base": "Si", "second": "La", "second_percent": 14, "third": "Al", "third_percent": 34, "fourth": null, "fourth_percent": 0, "nitrogen": 10}, "nominal_atomic_percent": {"Al": 12.7, "La": 5.23, "N": 6.26, "O": 56.37, "Si": 19.43}, "method": "The learned potential PET-MAD-S 1.6 cooled 6 melts of about 99 atoms (starting temperature 3800 to 4300 K) at 84 to 94 K/ps, with its pressure corrected to DFT's, to 45% of their starting temperature, and then to 300 K in a few ps. r²SCAN+rVV10 then relaxed each glass's atoms and volume at 0 K. Springs kept the hot anions from pairing. So fast a quench leaves more disorder than a real glass has, and the composition may really crystallise or unmix. VASP then calculated the cells in r²SCAN+rVV10 at one k-point, without spin. A cell counts as relaxed if no force is over 0.15 eV/Å. A learned potential proposes how the ions follow a strain or a field, and directions in which it slides are pinned. That can leave one cell's modulus a fifth too high. The moduli are Voigt's averages, an upper bound. Neighbours are counted within 1.32 times the cation's usual distance to its three nearest anions, and their means are over the cations. The mean bond length averages each kind of bond's median. The formation energy is from the elements' crystals and molecules, whose runs had their own cutoff and k-meshes, with no correction. ε∞ and the Born charges are plain r²SCAN's. The spectrum is VASP's r²SCAN+U, with a U of 3 eV on La's 4f shell, in Dudarev's form. It is of independent electrons on a 2×2×2 mesh, with the empty bands raised by HSE06's shift from r²SCAN+U's levels. Tauc's line is fitted where α is 30,000 to 200,000 per cm, and no gap is given where it ends well below the cells' lowest transitions. The index is at 633 nm, from ε∞ in a finite field, with that spectrum's dispersion.", "check_against_measurements": {"summary": "Against measurements on dense films and bulk glasses of oxides and oxynitrides, this method's mean error, and its root-mean-square error in a change, were: density 1% low and 5% (45 cases); Young's modulus 18% low and 21% (29 cases); index 1% high and 3% (34 cases); dielectric constant κ 3% low and 37% (76 cases); Tauc gap 13% low and 23% (31 cases, and 1 with no value). Over amorphous materials of all sorts, they were 1% high and 2% for 50 bond lengths, and 1% high and 13% for 53 coordination numbers. No formation energy or thermal conductivity was compared. Those cases had no U on La, so the Tauc gap and the index with it haven't been compared with measurements.", "properties": {"density": {"bar": "met", "least_change_taken_as_resolved": "12%"}, "Young's modulus": {"bar": "missed, with an error in a change of 21% (23% among films), against a bar of 11% and 64% for predicting no change", "least_change_taken_as_resolved": "26%"}, "refractive index": {"bar": "missed, with an error in a change of 4.1% among films, against a bar of 3.5% and 19% for predicting no change", "least_change_taken_as_resolved": "7%"}, "dielectric constant κ": {"bar": "missed, with an error in a change of 37% (45% among films), against a bar of 15% and 90% for predicting no change", "least_change_taken_as_resolved": "57%"}, "Tauc gap": {"bar": "missed, with an error in a change of 23%, against a bar of 9% and 39% for predicting no change", "least_change_taken_as_resolved": "26%"}, "mean bond length": {"bar": "missed, with an error in a change of 2.7% among films, against a bar of 2% and 22% for predicting no change", "least_change_taken_as_resolved": "4%"}, "mean coordination number": {"bar": "missed, with an error in a change of 13% (15% among films), against a bar of 10% and 69% for predicting no change", "least_change_taken_as_resolved": "17%"}}}, "density_g_per_cm3": {"mean": 3.26, "standard_error": 0.043, "cells": 6}, "youngs_modulus_gpa": {"mean": 90.384, "standard_error": 2.502, "cells": 6}, "refractive_index": {"mean": 1.678, "standard_error": 0.011, "cells": 4}, "static_dielectric_constant": {"mean": 7.897, "standard_error": 0.314, "cells": 4}, "tauc_gap_ev": {"mean": 5.826, "standard_error": 0.092, "cells": 4}, "mean_coordination": {"mean": 4.464, "standard_error": 0.026, "cells": 6}, "mean_bond_length_angstrom": {"mean": 1.885, "standard_error": 0.006, "cells": 6}, "formation_energy_ev_per_atom": {"mean": -2.949, "standard_error": 0.009, "cells": 6}, "reuss_lower_bound_on_youngs_modulus_gpa": 82.67, "neighbours": {"Al": {"N": {"number": 0.539, "median_distance_angstrom": 1.863}, "O": {"number": 3.592, "median_distance_angstrom": 1.77}}, "La": {"N": {"number": 0.516, "median_distance_angstrom": 2.473}, "O": {"number": 6.452, "median_distance_angstrom": 2.565}}, "N": {"Al": {"number": 1.108, "median_distance_angstrom": 1.863}, "La": {"number": 0.432, "median_distance_angstrom": 2.473}, "Si": {"number": 1.676, "median_distance_angstrom": 1.694}}, "O": {"Al": {"number": 0.815, "median_distance_angstrom": 1.77}, "La": {"number": 0.597, "median_distance_angstrom": 2.565}, "Si": {"number": 1.191, "median_distance_angstrom": 1.632}}, "Si": {"N": {"number": 0.539, "median_distance_angstrom": 1.694}, "O": {"number": 3.47, "median_distance_angstrom": 1.632}}}, "spectrum": {"note": "Near and below the gap it includes the defect states that so fast a quench leaves.", "photon_energy_ev": [4.8, 5.3, 5.8, 6.3, 6.8, 7.3, 7.8, 8.3, 8.8], "epsilon_2": [0.001, 0.007, 0.036, 0.119, 0.289, 0.613, 0.988, 1.435, 1.944]}, "notes_on_the_results": {"remarks": ["Cell 1's response to a field is kept, but is doubtful.", "HSE06's highest filled and lowest empty levels at Γ, which may be a defect's, lie 4.63, 4.92, 5.26, 4.82 eV apart in the cells. It puts the six levels on each side of the gap 1.09 eV further apart, on average, than r²SCAN+U does.", "Tauc's line is fitted to the cells' mean r²SCAN+U spectrum of independent electrons, raised by that much, where α is 30,000 to 200,000 cm⁻¹. α first reaches 10,000 cm⁻¹ at 5.95 eV and 100,000 cm⁻¹ at 7.25 eV.", "The cells' own indices are 1.651, 1.702, 1.688, 1.671, and those cells' mean density is 3.283 g/cm³."]}, "run_times": ["melt and quench on the learned potential PET-MAD-S 1.6 (with VASP's single points, to correct its pressure), 6 runs (99 atoms): 4,453 to 6,354 s each on 4 vCPUs (Intel Xeon).", "r²SCAN+rVV10 relaxation in VASP, 6 runs (99 atoms): 245 to 459 s each on 16 vCPUs (AMD EPYC, Intel Xeon).", "r²SCAN response to a field in VASP, 4 runs (99 atoms): 1,631 to 2,828 s each on 16 vCPUs (AMD EPYC, Intel Xeon).", "a step in VASP, with no result: 2,841 s on 16 vCPUs (AMD EPYC).", "r²SCAN+rVV10 force constants in VASP, 4 runs (99 atoms): 512 to 738 s each on 16 vCPUs (AMD EPYC, Intel Xeon).", "r²SCAN+rVV10 elastic constants in VASP, 6 runs (99 atoms): 808 to 1,392 s each on 16 vCPUs (AMD EPYC, Intel Xeon).", "HSE06 levels in VASP, 4 runs (99 atoms): 186 to 366 s each on 16 vCPUs (AMD EPYC, Intel Xeon).", "r²SCAN+U levels in VASP, 4 runs (99 atoms): 126 to 192 s each on 4 vCPUs (AMD EPYC).", "r²SCAN+U optical spectrum in VASP, 4 runs (99 atoms): 371 to 962 s each on 16 vCPUs (AMD EPYC, Intel Xeon)."]}